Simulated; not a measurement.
{"formula": "Cs3Ca2USe6", "space_group": "C2/m", "property": "electric field gradients and quadrupole couplings", "method": {"name": "r²SCAN+rVV10", "program": "dft", "known_error": "In our tests on 74 crystals, none a known magnet or with a U, 83 quadrupole couplings lay typically 10% from the measured ones, but small ones can be far off, and in four salts with nearly degenerate d orbitals Fe's Mössbauer splittings were mostly 1.6 to 3 times too large."}, "notes": ["The gradients are for atoms at rest. Vzz is the tensor's principal value of largest size. A coupling is the size of eQVzz/h, for the isotope's tabulated quadrupole moment Q (Stone, IAEA, INDC(NDS)-0833, 2021). A site's number counts its element's sites in the structure's order.", "Spin–orbit coupling is left out, which can move the gradients at and beside U. In our tests it moved some heavy elements' by next to nothing, and Bi's in Bi₂Se₃ by over half.", "The gradients are those of the magnetic state, whose order, uneven filling of the orbitals or slight distortion can give a site a gradient or an asymmetry that the structure's symmetry forbids. Where it makes a site's atoms differ, the largest is given. An NQR line leaves out the hyperfine field of that order, which would split it.", "The remaining notes are on the crystal's structure and ground state.", "A partly filled 5f shell has several states in r²SCAN, and a calculation can end in one that is up to 0.1 eV per atom above the lowest, with another gap and another ranking of the magnetic orders.", "The ground state's moments on uranium are the spins alone, without the orbital moments that spin–orbit coupling brings. The real moments on uranium, and their order, may be quite different, or they may vanish.", "r²SCAN puts the filled 5f levels of uranium too high and the empty ones too low, so the real gap may be much wider than r²SCAN's.", "With spin–orbit coupling a gap in r²SCAN+rVV10 is usually too narrow, so it needn't be nearer the real one than the gap without.", "r²SCAN+rVV10 can choose the wrong magnetic order, or give one to a crystal that really has none."], "caution": "The crystal's structure or ground state is in some doubt; see the notes after the results.", "structure": {"cell": {"a": 7.398, "b": 12.795, "c": 8.629, "beta": 106.45}, "sites": [["Cs", "2a", 0, 0, 0], ["Cs", "4g", 0, 0.325, 0], ["Ca", "4h", 0, 0.1659, 0.5], ["U", "2d", 0, 0.5, 0.5], ["Se", "4i", 0.2518, 0, 0.69], ["Se", "8j", 0.2181, 0.3438, 0.6856]], "relaxed_in": "r²SCAN+rVV10", "starting_structure": "a calculated one from the Alexandria database"}, "values": {"sites": {"Cs1": {"Vzz_1e21_V_per_m2": -15.1, "asymmetry": 0.03, "isotope": "133Cs", "quadrupole_coupling_size_MHz": 1.25, "highest_NQR_line_MHz": 0.268}, "Cs2": {"Vzz_1e21_V_per_m2": -14.4, "asymmetry": 0.04, "isotope": "133Cs", "quadrupole_coupling_size_MHz": 1.19, "highest_NQR_line_MHz": 0.255}, "Ca": {"Vzz_1e21_V_per_m2": 0.77, "asymmetry": 0.28, "Vzz_axis": "at 62° to its shortest bond (to Se)", "isotope": "43Ca", "quadrupole_coupling_size_MHz": 0.757, "highest_NQR_line_MHz": 0.161}, "U": {"Vzz_1e21_V_per_m2": null}, "Se1": {"Vzz_1e21_V_per_m2": 2.17, "asymmetry": 0.05}, "Se2": {"Vzz_1e21_V_per_m2": 2.14, "asymmetry": 0.31}}}, "ground_state": {"method": "r²SCAN+rVV10", "program": "dft", "energy_above_hull_meV_per_atom": 0, "magnetic_order": "antiferromagnetic"}, "notes_on_the_results": {"notes": ["In 10²¹ V/m², Vzz comes out as +5.77 (asymmetry 0.32) at U. That isn't given as a value, since the f shell may be partly filled, and this calculation can't be relied on for which of its orbitals are filled.", "The remaining notes are on the crystal's structure and ground state.", "The spins lie 7.4 Å or more apart and hardly couple, so they would be paramagnetic at all but the lowest temperatures.", "The ground state's band edges weren't searched for again with spin–orbit coupling, so its gap with that may be too wide."]}, "run_times": {"this_property": ["r²SCAN+rVV10 single point with electric field gradients (24 atoms, 48 k-points, spin-polarised): 54 s on 16 vCPUs (AMD EPYC)."]}}